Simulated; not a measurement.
{"formula": "C15H9F5N2O3", "space_group": "P-1", "property": "relaxed structure and formation energy", "method": {"name": "r²SCAN+rVV10", "program": "dft", "known_error": "On molecular and organic crystals with hydrogen in our tests, none with a Hubbard U, it put 14 formation energies 0.1 eV per atom below their measured enthalpies, and made volumes 5% too small, on average. Its competing phases and elements may have used any of our builds. Put on one zero, their energies agreed within 0.13 meV per atom in nine of ten, but about one magnetic run in fifty ended in another state."}, "notes": ["The hull is built from a list of measured and predicted phases of these elements, in the same method. Most of those were relaxed by a learned potential and then loosely by DFT, which in a few left the potential's cell as it was.", "The formation energy leaves out zero-point energy, which matters with so much hydrogen, and in our tests those of compounds rich in N–H bonds lay 0.06 to 0.19 eV per atom below their measured enthalpies.", "The cohesive energy is relative to free atoms, and not to free molecules.", "An organic compound can lie far above the hull and still keep, since its bonds change only over high barriers.", "The groups are judged by their atoms' distances, and leave out bonds to metals.", "A label such as C1 counts that element's sites, in the structure's order.", "The formation energy is relative to graphite, H₂ molecules, O₂ molecules, N₂ molecules and F₂ molecules.", "Our list of phases has no other structure of this formula, so none was compared.", "In a crystal of molecules, the gap in r²SCAN+rVV10 was typically 35 to 45% narrower than by G₀W₀ in our tests."], "structure": {"cell": {"a": 4.634, "b": 12.943, "c": 12.829, "alpha": 63.2, "beta": 85.23, "gamma": 84.36}, "sites": [["C", "2i", 0.0293, -0.0049, 0.2385], ["C", "2i", 0.023, 0.4138, 0.6834], ["C", "2i", 0.057, 0.2665, 0.6174], ["C", "2i", 0.0746, 0.2068, 0.1135], ["C", "2i", 0.1467, 0.7921, 0.2924], ["C", "2i", 0.1441, 0.1075, 0.2156], ["C", "2i", 0.1458, 0.3701, 0.6079], ["C", "2i", 0.1683, 0.223, 0.5305], ["C", "2i", 0.1906, 0.6407, 0.232], ["C", "2i", 0.192, 0.3114, 0.0832], ["C", "2i", 0.2765, 0.7462, 0.2181], ["C", "2i", 0.3284, 0.1192, 0.2893], ["C", "2i", 0.3837, 0.3192, 0.1566], ["C", "2i", 0.4498, 0.2227, 0.2608], ["C", "2i", 0.4942, 0.8114, 0.1235], ["H", "2i", -0.013, 0.2094, 0.4897], ["H", "2i", 0.2814, 0.6024, 0.1758], ["H", "2i", 0.304, 0.2857, 0.4627], ["H", "2i", 0.3069, 0.4171, 0.5414], ["H", "2i", 0.2967, 0.1405, 0.5706], ["H", "2i", 0.3232, 0.1684, 0.8419], ["H", "2i", 0.3956, 0.8937, 0.0594], ["H", "2i", 0.4393, 0.9188, 0.2629], ["H", "2i", 0.4223, 0.2395, 0.9219], ["O", "2i", -0.0052, 0.5651, 0.7331], ["O", "2i", 0.2254, 0.0092, 0.7785], ["O", "2i", 0.3302, 0.5634, 0.6058], ["N", "2i", 0.1225, 0.5216, 0.6735], ["N", "2i", 0.2246, 0.9023, 0.2742], ["F", "2i", 0.0977, 0.7976, 0.9625], ["F", "2i", 0.1285, 0.4026, 0.9824], ["F", "2i", 0.3935, 0.0297, 0.3914], ["F", "2i", 0.3668, 0.7708, 0.6685], ["F", "2i", 0.5048, 0.4175, 0.1269]], "relaxed_in": "r²SCAN+rVV10", "before_relaxation": {"source": "a measured one from the Crystallography Open Database", "space_group": "P-1", "cell": {"a": 4.666, "b": 13.056, "c": 13.473, "alpha": 63.58, "beta": 85.1, "gamma": 84.12}, "sites": [["C", "2i", 0.0226, 0.0003, 0.2374], ["C", "2i", 0.0289, 0.4071, 0.6819], ["C", "2i", 0.0567, 0.2593, 0.6216], ["C", "2i", 0.0881, 0.2071, 0.1129], ["C", "2i", 0.1371, 0.7983, 0.2899], ["C", "2i", 0.1407, 0.1124, 0.2134], ["C", "2i", 0.1432, 0.3632, 0.6096], ["C", "2i", 0.1648, 0.2142, 0.5388], ["C", "2i", 0.1727, 0.6466, 0.2342], ["C", "2i", 0.2017, 0.3106, 0.0841], ["C", "2i", 0.2577, 0.7526, 0.2181], ["C", "2i", 0.3074, 0.1274, 0.2856], ["C", "2i", 0.3722, 0.3215, 0.1568], ["C", "2i", 0.4253, 0.2303, 0.2584], ["C", "2i", 0.469, 0.8165, 0.1247], ["H", "2i", 0.0004, 0.1982, 0.5086], ["H", "2i", 0.2525, 0.6121, 0.1881], ["H", "2i", 0.2765, 0.2716, 0.4784], ["H", "2i", 0.2796, 0.4036, 0.5523], ["H", "2i", 0.2878, 0.1434, 0.5757], ["H", "2i", 0.364, 0.1693, 0.8449], ["H", "2i", 0.3755, 0.8898, 0.0735], ["H", "2i", 0.3998, 0.9342, 0.2324], ["H", "2i", 0.4673, 0.2294, 0.9152], ["O", "2i", 0.0027, 0.5611, 0.7251], ["O", "2i", 0.2318, 0.0033, 0.7757], ["O", "2i", 0.3234, 0.5589, 0.6006], ["N", "2i", 0.1254, 0.517, 0.6682], ["N", "2i", 0.2168, 0.909, 0.2707], ["F", "2i", 0.0686, 0.8014, 0.962], ["F", "2i", 0.1508, 0.3986, 0.9846], ["F", "2i", 0.3593, 0.0405, 0.3858], ["F", "2i", 0.4058, 0.7605, 0.6714], ["F", "2i", 0.4895, 0.4202, 0.1287]]}}, "values": {"formation_energy_eV_per_atom": -0.393, "energy_above_hull_meV_per_atom": 400, "cohesive_energy_eV_per_atom": 5.08, "band_gap_eV": 2.7, "gap_is_direct": false, "least_direct_gap_eV": 2.71, "density_g_per_cm3": 1.75, "volume_Å3_per_atom": 10.04, "magnetic_order": "none", "covalent_groups_of_non_metals_per_formula_unit": {"C15H9F5N2O3": 1}, "dimensions_of_bonding": 0, "is_polar": false, "nearest_neighbours_Å": {"H–N": 1.02, "C–H": 1.08, "O–N": 1.22, "C–O": 1.23, "C–F": 1.32, "C–C": 1.38}, "neighbours": {"C1": "1 O at 1.23 Å, 1 N at 1.35 Å and 1 C at 1.49 Å", "C2 and C5": "2 C at 1.39 to 1.40 Å and 1 N at 1.42 to 1.46 Å", "C3, C6 and C11": "3 C at 1.39 to 1.50 Å", "C4, C10, C12, C13 and C14": "1 F at 1.32 to 1.33 Å and 2 C at 1.38 to 1.39 Å", "C7 and C9": "1 H at 1.08 Å and 2 C at 1.39 Å (C–C–C 119°)", "C8 and C15": "3 H at 1.09 Å and 1 C at 1.50 Å", "H1, H2, H3, H4, H5, H6, H7 and H9": "1 C at 1.08 to 1.09 Å", "H8": "1 N at 1.02 Å, facing 1 O at 1.81 Å (N–H···O 163°)", "O1 and O3": "1 N at 1.22 to 1.23 Å", "O2": "1 C at 1.23 Å", "N1": "2 O at 1.22 and 1.23 Å (124° apart) and 1 C at 1.46 Å", "N2": "1 H at 1.02 Å and 2 C at 1.35 and 1.42 Å (C–N–C 121°)", "F1, F2, F3, F4 and F5": "1 C at 1.32 to 1.33 Å"}, "lowest_mixture_of_other_formulas": [{"formula": "NH4(HF)3F", "space_group": "R3c", "share_of_atoms": 0.412, "formation_energy_eV_per_atom": -1.365, "structure_is_from": "the Materials Project"}, {"formula": "C", "share_of_atoms": 0.397}, {"formula": "CO2", "space_group": "Pa-3", "share_of_atoms": 0.132, "formation_energy_eV_per_atom": -1.384, "structure_is_from": "the Materials Project"}, {"formula": "NH4HF2", "space_group": "Pmna", "share_of_atoms": 0.039, "formation_energy_eV_per_atom": -1.183, "structure_is_from": "the Materials Project"}, {"formula": "N2", "space_group": "P4_2/mnm", "share_of_atoms": 0.02, "formation_energy_eV_per_atom": -0.047, "structure_is_from": "the Materials Project"}], "energy_above_that_mixture_meV_per_atom": 400}, "measured": ["Measured at 150 K: a = 4.666 Å, b = 13.056 Å, c = 13.473 Å, α = 63.58°, β = 85.10° and γ = 84.12° (Cockroft et al., Organic & biomolecular chemistry, 2007; COD 7151080). The relaxed volume is 6.5% smaller. In the measured cell, the relaxed fractional coordinates put every atom but H within 0.21 Å of its measured place, and every H within 0.42 Å. A measured place of H is often rough, above all where it was found with X-rays, which hardly see H and put it too near the atom that it is bonded to."], "notes_on_the_results": {"notes": ["DFT reaches this structure both by itself and after a learned potential has taken the relaxation's first steps. No distortion of lower symmetry was looked for, except any that an order of spins or orbitals brings, so the crystal may be unstable against one.", "Its volume ends 7% smaller than in the measured structure from which it began. The calculation leaves out thermal and zero-point expansion.", "The strongest bonds, judged by their lengths, form separate C₁₅H₉O₃N₂F₅ groups, and the shortest contact between those is H–O at 1.81 Å. Between atoms other than H it is F–F at 2.78 Å.", "No moments survive from a start with parallel spins.", "The band gap is indirect, from the zone-boundary point k = (0.5, 0, 0.5) to a point near k = (0.24, 0.03, 0.39). The least direct gap lies at the zone-boundary point k = (0.5, 0, 0.5). Here k is in the reciprocal axes of the conventional cell."]}, "run_times": {"relaxation_and_ground_state": ["The learned potential PET-MAD, first guess at the structure, which DFT may not use (68 atoms): 50 s on 4 vCPUs (AMD EPYC).", "r²SCAN+rVV10 single point, 2 runs (68 atoms, 16 k-points, spin-polarised): 28 to 35 s each on 16 vCPUs.", "r²SCAN+rVV10 relaxation, 5 runs (68 atoms): from 14 s (16 k-points, 2 steps) to 72 s (12 k-points, 10 steps) on 16 vCPUs (Intel Xeon), summing to 3.6 min.", "r²SCAN+rVV10 single point with band energies, 3 runs (68 atoms, 16 k-points): from 25 s (bands at 15 k-points) to 68 s (bands at 96 k-points) on 16 vCPUs (Intel Xeon), summing to 2.1 min.", "Together these used 1.9 vCPU-hours."]}}